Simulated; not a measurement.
{"formula": "Rb2Te2", "space_group": "Pbam", "property": "band gap under pressure", "method": {"name": "r²SCAN+rVV10, from cells of slightly less and more volume with the shape and atoms relaxed, at 0 K", "program": "dft", "known_error": "In our tests of r²SCAN on nine mostly stiff crystals without moments, the gap's dE/d ln V was on average 1.0 eV from the measured one and its dE/dP 7 meV per GPa, though a soft crystal's error per GPa can be many times that."}, "notes": ["The slopes leave out spin–orbit coupling, which can change them.", "The remaining notes are on the crystal's structure and ground state.", "Without spin–orbit coupling, a narrow gap in r²SCAN+rVV10 of a compound of Sb, Te, Hg or Tl can be too wide as well as too narrow."], "caution": "Some of these results are doubtful; see the notes after them.", "structure": {"cell": {"a": 5.774, "b": 11.036, "c": 4.845}, "sites": [["Rb", "4g", 0.1679, 0.1344, 0], ["Te", "4h", 0.1432, 0.3959, 0.5]], "relaxed_in": "r²SCAN+rVV10", "starting_structure": "a calculated one from the Materials Project"}, "values": {"gap_slope_with_pressure_meV_per_GPa": 46.4, "gap_slope_with_log_volume_eV": -0.79, "least_direct_gap_slope_with_log_volume_eV": -1.01, "hydrostatic_bulk_modulus_GPa": 17.1}, "ground_state": {"method": "r²SCAN+rVV10", "program": "dft", "energy_above_hull_meV_per_atom": 0, "band_gap_eV": 1.16, "band_gap_with_spin_orbit_eV": 1.12, "magnetic_order": "none"}, "notes_on_the_results": {"notes": ["With 2% less and more volume (steps of 0.02 in ln V), and the shape and atoms relaxed, the pressure changes by +0.36 and −0.32 GPa, which is a bulk modulus of 17.1 GPa. Each 1% of volume changes a by 0.44%, b by 0.34% and c by 0.22%.", "The r²SCAN+rVV10 gap changes by +16 meV when squeezed and by −16 meV when stretched, so dE/d ln V is −0.79 eV and dE/dP is 46.4 meV per GPa.", "The least direct gap changes by +21 meV when squeezed and by −20 meV when stretched, so its dE/d ln V is −1.01 eV and its dE/dP is 58.9 meV per GPa.", "A slope of under 1 eV in the volume is within the method's error, so even its sign is unsure.", "The remaining notes are on the crystal's structure and ground state.", "Only estimates put some other structures of this formula higher, so one may still be lower. They rest on stored DFT results in the DFT code's r²SCAN, shifted by a fit to the scale of the DFT code's r²SCAN+rVV10. Only the shift depends on structures that a learned potential relaxed."]}, "run_times": {"this_property": ["r²SCAN+rVV10 relaxation in a fixed cell, 6 runs (8 atoms, 120 k-points): from 9 s (1 step) to 14 s (4 steps) on 16 vCPUs (AMD EPYC), summing to 63 s.", "r²SCAN+rVV10 single point with band energies, 3 runs (8 atoms, 36 k-points): from 11 s (bands at 25 k-points) to 14 s (bands at 41 k-points) on 4 vCPUs (AMD EPYC), summing to 38 s.", "Together these used 19 vCPU-minutes."]}}